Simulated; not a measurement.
{"step": "Ni(CH2CHCH2)2* → Ni(CH2CHCH2)(CH2CHCH)* + H*", "covered_by": "Si*, 18 in the cell, or 15.6 a nm²", "face": "NiSi₂(111)", "about": "Part of a network of reactions for the thermal atomic layer deposition of NiSi2 on itself. The slab was cut from the crystal at rev-vdW-DF2's lattice (a = 5.437 Å), and is 10.9 Å thick, with its lowest 50% of atoms held and Si outermost. In rev-vdW-DF2 it had the lowest surface energy of 18 endings of 9 low-index faces that aren't polar, each in its smallest cell, at chemical potentials midway between those of the film's equilibria with its two neighbouring solids. In rev-vdW-DF2's tests of this slab with Cl, CO and an adatom, a finer k-mesh than the energies' moved an energy of adsorption by up to 0.02 eV (2.5%), a wider cell (where the site was the same) by 0.009 eV (1.1%), and more held layers by 0.01 eV (1.2%), where the percentages are of those energies' mean size.", "method": "Plane-wave PAW DFT in our DFT code. rev-vdW-DF2 made the structures and vibrations, from starts that learned potentials proposed, and r²SCAN+rVV10, optB88-vdW and RPBE are single points on those structures. optB88-vdW is close kin to rev-vdW-DF2, so their agreement shows little. RPBE has no dispersion, so it binds large fragments too weakly, to the slab and to each other. A star marks what is adsorbed. Energies are electronic, with no zero-point energy unless they say so. PET-MAD ran with D3 dispersion. The slab is Ni36Si72, with its lowest 54 atoms held, in a cell of 1.15 nm² by 32.5 Å, with a dipole correction. Its k-mesh is 2×2 shifted for structures and 3×3 shifted for energies, which are extrapolated from a Gaussian smearing of 0.2 eV. Each energy had a search for lower electronic states. rev-vdW-DF2's also tested for a magnet, and the other methods have spin only where it found one. In a bond or a structure the slab's atoms are marked (s) and the layer's (l), and z is from the slab's highest atom under the layer alone. Atoms count as bonded within 1.22 times the sum of their covalent radii plus 0.1 Å, and hollows of different stacking aren't told apart. Wavenumbers are with the slab held still, so by the reduced mass the stretch of a bond to one of its atoms is too low, by up to about half where that atom is much the lighter. The layer is held still too, so the stretch of a heavy atom's bond to one of its light atoms can be several times too low. The layer serves as the surface. Its atoms stay near their places in the lowest arrangement found in which all touch the slab, and none of the slab's moves by over about 1.8 Å. Each energy is taken against that layer alone. Whatever the equation names is added to the whole layer. Whether such a layer would form, or last at a process's temperature, isn't tested here. Each reactant and product is at its lowest found, in a cell of its own with the whole layer.", "the_layer_alone_in_rev-vdW-DF2": {"copies_by_their_bonds": {"Si to 1 Ni and 3 Si": 9, "Si to 1 Si": 9}, "contacts_of_bonding_length_between_copies": {"Si–Si": 27}}, "search": "The learned potential PET-MAD began 18 scans and 40 guesses with the bonds half made, and refined the lowest. DFT tried 3 of its lowest paths, and a lower one may exist. Moves between sites are taken to be faster than the step.", "known_errors": ["Against 15 barriers of small molecules on Ru, Rh, Ir and NiAl, derived from measurements (three are those of functionals that match molecular beams, one of them RPBE), the mean absolute error was 0.41 eV (46% of the mean size) in rev-vdW-DF2, 0.50 (55%) in r²SCAN+rVV10, 0.35 (39%) in optB88-vdW and 0.16 (18%) in RPBE. On average rev-vdW-DF2 put the 7 from the gas 0.56 eV (77%) too low, the 5 splittings on the surface 0.29 eV (31%) too low and the 3 recombinations 0.28 eV (22%) too high. In rev-vdW-DF2, 29 differences between them of over 0.2 eV (0.87 on average) were 58% off, and 86% had the right sign. So rev-vdW-DF2 missed our pass mark (0.2 eV and 25%, with differences under 50% off and 85% right in sign). RPBE met it. Trends between faces are barely tested. No measured case had a halogen, a precursor or a large ligand, or was on Mo or a silicide.", "In all 26 whole reactions that were checked against tabulated enthalpies (of metal halides, carbonyls and RuO₄), all four methods put the way from the gaseous precursor to the film too far uphill, by a mean 1.6 to 1.9 eV a molecule (47% to 57% of the mean size). Their spread doesn't show this error, and how it's shared among the steps is unknown.", "That check is of clean faces. Among spectators only two values were checked, water's binding among O on Ru and CO's barrier to burning among O on Rh (with 0.44 of a layer, against the measured 0.5), and the mean absolute error was 0.18 eV (20% of the mean size) in rev-vdW-DF2, 0.33 (37%) in r²SCAN+rVV10, 0.18 (21%) in optB88-vdW and 0.27 (30%) in RPBE. These are too few for a pass.", "A lower arrangement may exist. A fragment that is no step's reactant has seldom had such a start.", "Of 161 random states and tops on covered faces, a search twice as long from another seed found one lower by over 0.1 eV for 29 (18%), by 1.12 eV at most, and only a higher one for 25. It found one for 1 of the 2 that had none.", "In 14 random cases with no spin in the narrower cells, VASP's r²SCAN+rVV10 gave the saddles' heights over their two ends within 0.008 eV of this program's on average (1.0% of their mean size), and 0.04 eV at worst."], "outcome": "The top is a saddle that was converged on DFT's forces, with a negative curvature along its mode. DFT relaxations from its two sides gave the structures before and after it. Those could stop at 0.05 eV/Å, so either may be a shelf and no true minimum.", "top_above_the_reactants_eV": {"covered": {"rev-vdW-DF2": 1.22, "r²SCAN+rVV10": 1.38, "optB88-vdW": 0.86, "RPBE": 1.35, "range": "0.52 eV, 43% of their mean size (0.52 eV without RPBE)"}, "clean": {"rev-vdW-DF2": 1.34, "r²SCAN+rVV10": 1.38, "optB88-vdW": 1.38, "RPBE": 1.41}}, "top_above_the_free_molecule_eV": {"covered": {"rev-vdW-DF2": -0.75, "r²SCAN+rVV10": -0.67, "optB88-vdW": -1.23, "RPBE": 0.81, "range": "2.04 eV, 236% of their mean size (0.56 eV without RPBE)", "signs": "differ, but only by RPBE's"}, "clean": {"rev-vdW-DF2": -1.55, "r²SCAN+rVV10": -1.79, "optB88-vdW": -1.61, "RPBE": -0.11}}, "rise_of_the_top_from_the_clean_face_eV": {"rev-vdW-DF2": 0.8, "r²SCAN+rVV10": 1.12, "optB88-vdW": 0.38, "RPBE": 0.91, "range": "0.74 eV, 92% of their mean size (0.74 eV without RPBE)", "signs": "agree"}, "rates": {"about": "By transition-state theory, at kT/h over the highest in free energy of the top and the two sides, with no tunnelling, diffusion or count of equivalent paths. Where two fragments meet, a constant is per site, and is to be multiplied by both coverages. The adsorbate's atoms vibrate harmonically on a rigid slab, with imaginary modes and those under 50 cm⁻¹ raised to that, which understates the entropy of what is loosely bound. They leave out the layer's own vibrations and the entropy of its arrangements. The products apart have no energy here, so no rise to them is counted.", "°C": [200, 300, 400], "forward": {"rev-vdW-DF2_zero_point_change_to_the_top_eV": -0.18, "rev-vdW-DF2_prefactor_over_the_top_at_300_°C_per_s": "7.5e+12", "log10_rate_constant_per_s": {"rev-vdW-DF2": [1.7, 3.7, 5.1], "r²SCAN+rVV10": [0.0, 2.3, 4.0], "optB88-vdW": [5.6, 6.9, 7.8], "RPBE": [0.4, 2.6, 4.2], "range": [5.6, 4.6, 3.8], "range_without_RPBE": [5.6, 4.6, 3.8]}}, "from_the_gas": {"about": "Of an ideal gas that is trapped at every collision, and then either leaves or takes this step, on 15 sites a nm².", "collisions_per_site_and_s_at_10_Pa": [6800.0, 6200.0, 5700.0], "log10_chance_per_collision": {"rev-vdW-DF2": [0.0, 0.0, 0.0], "r²SCAN+rVV10": [0.0, 0.0, -0.1], "optB88-vdW": [0.0, 0.0, 0.0], "RPBE": [-12.8, -11.4, -10.4], "range": [12.8, 11.4, 10.4], "range_without_RPBE": [0.0, 0.0, 0.1]}}}, "in_rev-vdW-DF2": {"apart": {"Ni(CH2CHCH2)2*": "Ni to 3 Si; C to 1 Si (×2)", "H*": "H to 1 Si"}, "along_the_path": {"before": {"eV_against_the_top_on_the_structures_mesh": -1.11, "parting_C10–H12_Å": 1.11, "bonded": "Ni to 3 Si; C to 1 Si (×2)"}, "top": {"eV_against_the_top_on_the_structures_mesh": 0.0, "parting_C10–H12_Å": 1.7, "bonded": "Ni to 3 Si; C to 1 Si (×2); H to 1 Si"}, "after": {"eV_against_the_top_on_the_structures_mesh": -1.13, "parting_C10–H12_Å": 3.98, "bonded": "Ni to 3 Si; C to 1 Si (×2); H to 1 Si"}}, "at_the_top": {"bonds_to_the_slab_Å": {"Ni1–Si(l)": [2.3, 2.45, 2.48], "C2–Si(l)": [1.91], "C10–Si(l)": [1.89], "H12–Si(l)": [1.7]}, "own_bonds_Å": {"Ni1–C5": 2.27, "C2–C5": 1.5, "Ni1–C7": 2.08, "C5–C7": 1.39, "Ni1–C13": 2.14, "C10–C13": 1.44, "Ni1–C15": 2.12, "C13–C15": 1.4}, "bader_charge_e": -1.65, "bader_charges_e": {"Ni1": 0.17, "C2": -0.62, "C5": -0.09, "C7": -0.12, "C10": -0.74, "C13": -0.08, "C15": -0.14}, "work_function_eV": {"the_layer_alone": 4.77, "with_it": 3.94}, "wavenumbers_cm-1": "1082i 83 96 105 112 140 171 183 189 251 288 298 385 400 418 438 534 565 686 700 704 734 832 859 875 879 917 929 961 1023 1030 1105 1138 1161 1226 1237 1246 1369 1383 1389 1471 1495 2923 2977 2978 2997 3014 3026 3055 3100 3104", "structure_Å": "Ni1 0.00 0.00 4.43; C2 -2.76 1.89 4.85; H3 -2.79 2.98 5.02; H4 -3.67 1.46 5.30; C5 -1.52 1.31 5.48; H6 -0.79 2.04 5.84; C7 -1.43 -0.01 5.93; H8 -2.27 -0.69 5.77; H9 -0.77 -0.27 6.77; C10 1.82 1.78 4.74; H11 1.69 2.76 5.21; H12 3.47 1.83 4.34; C13 1.63 0.67 5.65; H14 1.36 0.91 6.68; C15 1.78 -0.69 5.33; H16 2.45 -1.01 4.53; H17 1.64 -1.43 6.12; Si(l) 0.89 -0.60 2.20; Si(l) 1.14 1.62 2.98; Si(l) -1.00 -1.61 3.13; Si(l) -2.90 1.60 2.97; Si(l) 4.65 1.58 3.15"}}, "notes_on_the_results": {"doubts": ["The top moves an atom of the slab or the layer by 1.17 Å, so it doesn't simply lie on the face as that was cut."]}, "run_times": ["a search for a fragment's layers with the learned potential PET-MAD (129 atoms): 3,088 s on 16 vCPUs (AMD EPYC).", "anneals by molecular dynamics, and relaxations with a learned potential, and not DFT (126 atoms): 99 s on one shared H100.", "relaxations with a learned potential, and not DFT (126 atoms): 1 s on one shared H100.", "rev-vdW-DF2 relaxation of a slab in our DFT code, 2 runs (126 atoms): 81 to 89 s each on 16 vCPUs (AMD EPYC).", "rev-vdW-DF2 single point on a slab in our DFT code, with a search for lower electronic states, 4 runs (126 to 143 atoms): 61 to 525 s each on 16 vCPUs (AMD EPYC, Intel Xeon).", "a search for a fragment's poses with the learned potential PET-MAD (143 atoms): 1,849 s on 16 vCPUs (AMD EPYC).", "a search for a step's saddles with the learned potential PET-MAD (143 atoms): 3,505 s on 16 vCPUs (AMD EPYC).", "rev-vdW-DF2 search for a saddle and its ends in our DFT code, with the learned potential PET-MAD choosing the steps (143 atoms): 2,019 s on 16 vCPUs (AMD EPYC).", "r²SCAN+rVV10 single point on a slab in our DFT code, with a search for lower electronic states, 2 runs (126 to 143 atoms): 257 to 573 s each on 16 vCPUs (AMD EPYC, Intel Xeon).", "optB88-vdW single point on a slab in our DFT code, with a search for lower electronic states, 2 runs (126 to 143 atoms): 138 to 178 s each on 16 vCPUs (Intel Xeon).", "RPBE single point on a slab in our DFT code, with a search for lower electronic states, 2 runs (126 to 143 atoms): 45 to 48 s each on 16 vCPUs (AMD EPYC).", "rev-vdW-DF2 force constants of an adsorbate by finite differences in our DFT code, 3 runs (143 atoms): 718 to 935 s each on 16 vCPUs (AMD EPYC, Intel Xeon)."]}